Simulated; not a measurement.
{"formula": "Y8P3NTe4", "space_group": "R-3m", "property": "optical response and colour of a metal", "method": {"name": "r²SCAN", "program": "dft", "known_error": "In our tests on 21 metals, its reflectance near 633 nm missed the measured one by 4 percentage points in the median, but by 19 to 28 in copper, TiN and AuAl₂, and in an earlier test by 38 in VN."}, "notes": ["The spectrum is that of independent particles, without local fields or spin–orbit coupling. The free electrons' damping isn't calculated, but taken as 0.1 eV. The transitions between bands are smeared by 0.1 eV, and their lifetimes, which would smooth peaks and dips, are left out.", "A reflectance is a flat surface's at normal incidence, and the colour is that of its mirror reflection in daylight. They and ε are means over polarisations. The film is free-standing and has that mean ε, and the sunlight is AM1.5G. The sphere is far smaller than the wavelength, and a value for a range is a mean over photon energy.", "The lowest plasmon is taken as the first energy at which ε₁ rises through zero with an ε₂ under 2, or under 5 if that zero is sharp. The strongest peak of energy loss can lie far higher. Over 8 eV ε₁ often grazes zero, so the plasmon can be many eV wide, and another zero could have counted. Its energy hasn't been tested against measurement."], "structure": {"cell": {"a": 8.084, "c": 21.01}, "sites": [["Y", "6c", 0, 0, 0.2365], ["Y", "18h", 0.1565, 0.8435, 0.5665], ["P", "9d", 0.5, 0, 0.5], ["N", "3b", 0, 0, 0.5], ["Te", "3a", 0, 0, 0], ["Te", "9e", 0.5, 0, 0]], "relaxed_in": "r²SCAN", "starting_structure": "a calculated one from the Alexandria database"}, "values": {"unscreened_plasma_energy_of_free_electrons_eV": 3.0, "least_unscreened_plasma_energy_over_polarisations_eV": 1.79, "polarisation_of_plasmon_and_onset": "across c", "lowest_plasmon_eV": 16.09, "interband_onset_eV": null, "reflectance_percent": {"450 nm": 29, "550 nm": 30, "633 nm": 29, "650 nm": 29}, "permittivity_at_633_nm": {"ε1": 7.3, "ε2": 6.2}, "interband_ε2": {"0.5 eV": 8.9, "0.75 eV": 8.0, "1 eV": 7.9, "1.25 eV": 4.4, "1.5 eV": 3.9, "2 eV": 6.1, "3 eV": 6.3, "5 eV": 9.9}, "colour_CIELAB": {"L*": 61, "a*": 0, "b*": 1, "C*": 1}, "sunlight_absorbed_by_an_opaque_piece_percent": 64, "daylight_through_a_10_nm_film_percent": 50, "width_of_hyperbolic_range_eV": 0.0, "absorption_of_a_small_sphere_in_water_um2_per_um3": {"400 to 700 nm": 11, "700 to 1350 nm": 12}, "mean_interband_ε2_from_800_to_2500_nm": 6.3}, "ground_state": {"method": "r²SCAN", "program": "dft", "energy_above_hull_meV_per_atom": 88, "magnetic_order": "none"}, "notes_on_the_results": {"notes": ["The free electrons' plasma energy is 3.00 eV (3.4 across c and 1.8 along c). The plasmon is given for light polarised across c, where the crystal conducts best. That polarisation's ε₁ first rises through zero at 1.50 eV, but with an ε₂ of 3.6 that is too damped to count as a plasmon. With such a loss a zero counts only if its width is under a fifth of its energy, and this one's width is 0.44 eV. The lowest zero that is sharp, or has little loss, is the plasmon at 16.09 eV.", "Up to 8 eV, the mean ε₂ of the transitions between bands has a local peak of 10 at 5.0 eV. For light polarised across c, the ε₂ of the transitions between bands is already over 1 at 0.3 eV, the lowest energy that is looked at, so no onset is given. A clear window, in which it stays under 1 just above the plasmon, is looked for only where the plasmon lies under 5 eV.", "At 633 nm, by axis, ε is 4.9 + 5.4i across c and 12 + 7.8i along c. Depending on the polarisation, it reflects 25% across c and 36% along c, a contrast of 11 points.", "Between 0.5 and 5 eV, a small sphere of it in water absorbs with its most prominent peak at 1.39 eV, where its cross-section for each volume is 20 μm² per μm³ and ε is −1.8 + 4.5i for the polarisation that absorbs most. By 5 eV that cross-section has risen further, to 38. The sphere's plasmon needs ε₁ near −3.5 and a small ε₂.", "From 0.66 eV to 1.49 eV, ε₁ is negative for one polarisation and positive for another, and that is the widest of several such stretches. But to count as hyperbolic it has to be larger in size than ε₂ in both, and no such range is 0.05 eV wide. Within that stretch it comes nearest at 0.79 eV, where ε is −12 + 13i across c and 3.5 + 3.6i along c."]}, "run_times": {"this_property": ["r²SCAN single point with independent-particle optics (16 atoms, 162 k-points, 81-point k-mesh for the optics, 237 bands, k·p interpolation between the k-points): 2.2 min on 4 vCPUs (Intel Xeon)."]}}